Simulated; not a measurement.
{"formula": "Mg4MnO5", "space_group": "C2/m", "property": "surface energy and band edges", "of": {"face": "(2 0 1)", "termination": "half a plane of Mn, with O at 0.31 Å beneath it as cut"}, "method": {"name": "r²SCAN+U (U = 1.7 eV on Mn) on a slab, with HSE06 for the band edges that are marked so", "program": "dft", "known_error": "Magnets with a gap are untested, and on ten faces of other crystals ionisation energies were on average 0.8 eV too low in r²SCAN and 0.4 eV off in HSE06, and up to 1.7 and 1.1 too low. No slab in those tests had a U."}, "notes": ["The slab was started in the crystal's magnetic order, and no other was tried at the face.", "The band edges are the crystal's own, and leave out the face's states in the gap.", "The moments are sizes, for each element's outermost atoms, however deep those lie. Each is within a sphere whose radius is about 0.4 of its atom's shortest bond, so a change in that bond at the face changes the value by that alone.", "The cut leaves half of one plane on each side, and a face that ends in a whole plane can have very different values.", "The cut breaks 18.5 Mg–O (2.09 to 2.13 Å) and 9.3 Mn–O (2.17 to 2.19 Å) bonds per nm², for the two new faces together.", "With a U, the d or f electrons at a face may have several states, and no other was sought.", "The slab is bare and stoichiometric. A learned potential (PET-OMat) chose its cut and starting positions, from which r²SCAN+U relaxed it, with its middle held. A reconstruction may have been missed.", "The remaining notes are on the crystal's structure and ground state.", "In our tests on oxides of divalent Mn or Ni, the gap in r²SCAN with a U was mostly too narrow, by up to 1.8 eV.", "r²SCAN+U can choose the wrong magnetic order, or give one to a crystal that really has none."], "structure": {"cell": {"a": 10.002, "b": 3.003, "c": 7.392, "beta": 119.58}, "sites": [["Mg", "4i", 0.2003, 0, 0.7976], ["Mg", "4i", 0.401, 0, 0.5989], ["Mn", "2a", 0, 0, 0], ["O", "2c", 0, 0, 0.5], ["O", "4i", 0.2032, 0, 0.3067], ["O", "4i", 0.395, 0, 0.1066]], "relaxed_in": "r²SCAN+U (U = 1.7 eV on Mn)", "starting_structure": "a calculated one from the Alexandria database", "slab": {"atoms": 120, "thickness_A": 17.9, "surface_cell": {"a": 6.01, "b": 10.88, "gamma": 97.9}}}, "values": {"surface_energy_J_per_m2": 1.43, "ionisation_energy_eV": 3.62, "electron_affinity_eV": 0.32, "ionisation_energy_hse06_eV": 4.14, "electron_affinity_hse06_eV": 0.02, "gap_at_face_eV": 1.15, "empty_surface_states_below_conduction_bottom_eV": 2.15, "tensile_surface_stress_averaged_over_directions_N_per_m": 2.3, "outer_atoms_move_out_from_slab_middle_A": {"Mn": 0.02}, "moment_within_spheres_of_topmost_atoms_μB": {"Mn": 3.82}, "their_moment_within_spheres_in_the_crystal_μB": {"Mn": 4.21}}, "ground_state": {"method": "r²SCAN+U", "program": "dft", "energy_above_hull_meV_per_atom": 16, "magnetic_order": "antiferromagnetic"}, "notes_on_the_results": {"notes": ["Another cut of this face gives 1.43 J/m²."]}, "run_times": {"this_property": ["The learned potential PET-OMat, first guess at the structure, which DFT may not use (20 atoms): 9 s on 4 vCPUs (AMD EPYC).", "The learned potential PET-OMat, screening and relaxations of candidate slabs, 5 runs: from 12 s (at most 96 atoms) to 2.8 min (at most 96 atoms, 9 faces) on 16 vCPUs, summing to 7.6 min.", "r²SCAN+U relaxation in a fixed cell, 8 runs (6 k-points, spin-polarised, cell with vacuum): from 73 s (100 atoms, 4 steps) to 4.5 min (160 atoms, 4 steps) on 16 vCPUs (Intel Xeon), summing to 19 min.", "r²SCAN+U single point, 15 runs (spin-polarised): from 6 s (20 atoms, 72 k-points) to 2.1 min (120 atoms, 8 k-points, cell with vacuum) on 16 vCPUs, summing to 12 min.", "r²SCAN+U single point with band energies, 4 runs (bands at 17 k-points, spin-polarised, cell with vacuum): from 2.0 min (120 atoms, 8 k-points) to 9.3 min (160 atoms, 6 k-points) on 16 vCPUs, summing to 24 min.", "r²SCAN+U single point with band energies, 2 runs (20 atoms, 36 k-points, bands at 1 k-point, spin-polarised): 8 to 9 s each on 4 vCPUs (AMD EPYC).", "HSE06 single point with band energies (20 atoms, 36 k-points, bands at 2 k-points, spin-polarised): 19 s on 16 vCPUs (AMD EPYC).", "HSE06 single point, 4 runs (spin-polarised, cell with vacuum): from 3.4 min (100 atoms, 2 k-points) to 4.8 min (80 atoms, 4 k-points) on 16 vCPUs (Intel Xeon), summing to 16 min.", "Together these used 21 vCPU-hours.", "These runs were for 4 cuts of its faces together."]}}